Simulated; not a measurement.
{"material": "amorphous HfO₂ on Si", "family": "amorphous oxides melted in DFT on cubic channels", "design": {"channel": "Si", "host": "Hf", "guest": null, "share": 0.5, "nitrogen": 0}, "what": "one periodic stack of partly crystallised HfO₂ and Si(001), with two interfaces", "formula": "Hf37O90Si88", "method": "A stack is periodic, with two abrupt interfaces on Si(001), and has no native oxide, interlayer, hydrogen or fixed charge. The insulator has just enough extra anions to take the electrons of the faces' cut bonds. The insulator was first melted and quenched between the faces by the learned potential PET-MAD. It was melted again by Langevin dynamics in r²SCAN (420 eV, Γ point, steps of 3 fs, every mass set to 25 u), for 3.6 ps at 4500 K, and cooled over 8.1 ps. The channel was held as the potential had left it, and its outer three planes were freed below 1100 K. Then r²SCAN relaxed it for up to about eight steps at one k-point, with the channel's inner planes held, and lined up the two sides by the potentials at their atoms. The insulator's edges are medians over 6 cells of the glass alone, which PET-MAD quenched and r²SCAN relaxed. They are from PBE0 with 1/ε∞ of exact exchange, in one snapshot of PET-MAD's zero-point and 300 K vibrations. The channel's edges are HSE06's at r²SCAN's lattice, with the valence edge raised as spin–orbit coupling raises r²SCAN's. The code is our DFT code, but for the channel's lattice and spin–orbit shift and the glass's ε∞, which are VASP's.", "check_against_measurements": {"summary": "This method failed its check, on eight pairs whose measured values were already known, all by internal photoemission in one group. The insulator's conduction edge over the channel's valence edge was 0.46 eV off about its mean miss (root mean square), where 0.35 was asked. The same stacks gave about 0.6 without the DFT melt, and one value for every pair would give 0.22. The edge lay 0.4 eV too low on silicon, on average, with ZrO₂'s 0.9 eV too low, and 0.4 eV too high on Ge and GaAs. Barriers for holes weren't scored. The channel's gap, which the barrier for electrons subtracts, is unchecked, as are the density, the permittivity and the bonds.", "properties": {}}, "caveats": ["The channel's faces keep much of the shape that the potential gave them. In trials, about three quarters of silicon's bonds to the insulator outlasted the DFT melt, and a third of Ge's and GaAs's. A silica-rich glass may melt only in part, as half or more of a silica layer's bonds outlasted it too.", "A stack has a gap if r²SCAN gives it over 0.3 eV at its one k-point. The others are averaged in, and the mean is unsound if they are the majority.", "By our own rule, a cell is partly crystallised if its cations' strongest Bragg peak is over half a perfect crystal's. Glassy ones have 0.15 to 0.4 of it, and some lie between.", "The hybrid's gaps of these glasses can miss those of real films by about 2 eV either way. Silica's is 9.9 eV against a measured 8.9 (Afanas'ev and Stesmans, 2000)."], "against_photoemission": "In this design's mean, the insulator's conduction edge over the channel's valence edge is 0.22 eV below the median of 3 series of measurements (whose values span 0.1 eV), and the barrier for holes is 0.84 eV above the median of 6 series of measurements (whose values span 0.6 eV). Without the DFT melt, the insulator's conduction edge over the channel's valence edge is 0.30 eV below the median of 3 series of measurements (whose values span 0.1 eV), and the barrier for holes is 0.92 eV above the median of 6 series of measurements (whose values span 0.6 eV).", "this_stack": {"electron_barrier_ev": 1.635, "hole_barrier_ev": 3.48, "r2scan_gap_at_one_k_point_ev": 1.148}, "mean_of_all_stacks": {"electron_barrier_ev": 1.695, "hole_barrier_ev": 3.421, "percent_with_a_gap": 100.0}, "partly_crystallised": true, "strongest_bragg_peak_of_the_cations": 0.63, "mean_atom_of_the_channel_faces": {"bonds_to_insulator_anions": 2.0, "bonds_to_insulator_cations": 0.0, "bonds_along_the_face": 0.0, "share_with_under_four_bonds": 0.062}, "largest_force_left_ev_angstrom": 0.098, "without_the_dft_melt": {"electron_barrier_ev": 1.553, "hole_barrier_ev": 3.562}, "share_of_face_bonds_that_outlasted_the_dft_melt": 0.74, "share_of_insulator_bonds_that_outlasted_it": 0.12, "oxygen_oxygen_bonds": 0, "structure_from_learned_potential": {"lattice_angstrom": [[10.88, 0.0, 0.0], [0.0, 10.88, 0.0], [0.0, 0.0, 29.812]], "sites_fractional": [["Si", 0.9803, 0.9796, 0.4584], ["Si", 0.2634, 0.2727, 0.4619], ["Si", 0.0188, 0.5309, 0.4604], ["Si", 0.2497, 0.7139, 0.4609], ["Si", 0.5278, 0.0245, 0.4396], ["Si", 0.7249, 0.223, 0.4628], ["Si", 0.4749, 0.4733, 0.4538], ["Si", 0.7841, 0.7609, 0.4588], ["Si", 0.1194, 0.376, 0.4152], ["Si", 0.3631, 0.1298, 0.4112], ["Si", 0.1336, 0.8694, 0.4171], ["Si", 0.3701, 0.6124, 0.4073], ["Si", 0.6279, 0.3689, 0.4138], ["Si", 0.8723, 0.1235, 0.4141], ["Si", 0.6296, 0.8574, 0.412], ["Si", 0.8831, 0.627, 0.409], ["Si", 0.9967, 0.2496, 0.3677], ["Si", 0.2462, 0.9956, 0.3667], ["Si", 0.0069, 0.7549, 0.3656], ["Si", 0.2416, 0.4925, 0.3641], ["Si", 0.5013, 0.25, 0.3657], ["Si", 0.7486, 0.9989, 0.3664], ["Si", 0.4963, 0.7446, 0.3653], ["Si", 0.7503, 0.4984, 0.3669], ["Si", 0.125, 0.125, 0.3193], ["Si", 0.375, 0.375, 0.3193], ["Si", 0.125, 0.625, 0.3193], ["Si", 0.375, 0.875, 0.3193], ["Si", 0.625, 0.125, 0.3193], ["Si", 0.875, 0.375, 0.3193], ["Si", 0.625, 0.625, 0.3193], ["Si", 0.875, 0.875, 0.3193], ["Si", 0.0, 0.0, 0.2737], ["Si", 0.25, 0.25, 0.2737], ["Si", 0.0, 0.5, 0.2737], ["Si", 0.25, 0.75, 0.2737], ["Si", 0.5, 0.0, 0.2737], ["Si", 0.75, 0.25, 0.2737], ["Si", 0.5, 0.5, 0.2737], ["Si", 0.75, 0.75, 0.2737], ["Si", 0.125, 0.375, 0.2281], ["Si", 0.375, 0.125, 0.2281], ["Si", 0.125, 0.875, 0.2281], ["Si", 0.375, 0.625, 0.2281], ["Si", 0.625, 0.375, 0.2281], ["Si", 0.875, 0.125, 0.2281], ["Si", 0.625, 0.875, 0.2281], ["Si", 0.875, 0.625, 0.2281], ["Si", 0.0, 0.25, 0.1825], ["Si", 0.25, 0.0, 0.1825], ["Si", 0.0, 0.75, 0.1825], ["Si", 0.25, 0.5, 0.1825], ["Si", 0.5, 0.25, 0.1825], ["Si", 0.75, 0.0, 0.1825], ["Si", 0.5, 0.75, 0.1825], ["Si", 0.75, 0.5, 0.1825], ["Si", 0.125, 0.125, 0.1368], ["Si", 0.375, 0.375, 0.1368], ["Si", 0.125, 0.625, 0.1368], ["Si", 0.375, 0.875, 0.1368], ["Si", 0.625, 0.125, 0.1368], ["Si", 0.875, 0.375, 0.1368], ["Si", 0.625, 0.625, 0.1368], ["Si", 0.875, 0.875, 0.1368], ["Si", 0.9983, 0.0038, 0.0904], ["Si", 0.2508, 0.2438, 0.0918], ["Si", 0.0007, 0.5013, 0.0904], ["Si", 0.2492, 0.7477, 0.092], ["Si", 0.5002, 0.0006, 0.0898], ["Si", 0.7554, 0.2424, 0.0902], ["Si", 0.5034, 0.4999, 0.0917], ["Si", 0.7507, 0.7465, 0.0892], ["Si", 0.1273, 0.3697, 0.048], ["Si", 0.3692, 0.12, 0.0432], ["Si", 0.124, 0.8747, 0.0481], ["Si", 0.3749, 0.6235, 0.0469], ["Si", 0.6296, 0.3706, 0.0482], ["Si", 0.8762, 0.1199, 0.0392], ["Si", 0.623, 0.8729, 0.0437], ["Si", 0.8742, 0.619, 0.0417], ["Si", 0.9886, 0.272, 0.9979], ["Si", 0.2613, 0.9709, 0.998], ["Si", 0.9859, 0.7702, 0.0017], ["Si", 0.2785, 0.4693, 0.0047], ["Si", 0.4868, 0.2652, 0.0042], ["Si", 0.7683, 0.966, 0.9947], ["Si", 0.473, 0.7679, 0.001], ["Si", 0.7664, 0.4676, 0.9982], ["O", 0.1331, 0.6234, 0.4747], ["O", 0.5957, 0.1045, 0.5735], ["O", 0.0649, 0.2558, 0.8624], ["O", 0.3745, 0.8211, 0.8101], ["O", 0.1597, 0.3942, 0.6477], ["O", 0.6985, 0.5146, 0.8555], ["Hf", 0.6948, 0.347, 0.8272], ["Hf", 0.5855, 0.7614, 0.7964], ["O", 0.9491, 0.2228, 0.6724], ["O", 0.617, 0.1137, 0.4679], ["O", 0.2104, 0.5052, 0.9584], ["O", 0.5688, 0.9609, 0.7969], ["Hf", 0.0259, 0.7605, 0.7885], ["Hf", 0.381, 0.3332, 0.8613], ["O", 0.3403, 0.6003, 0.7076], ["O", 0.7558, 0.2608, 0.514], ["O", 0.0511, 0.9611, 0.6719], ["Hf", 0.8794, 0.0452, 0.6496], ["O", 0.2226, 0.4572, 0.8544], ["O", 0.9451, 0.5776, 0.7989], ["O", 0.4189, 0.0978, 0.6561], ["O", 0.693, 0.6568, 0.7484], ["O", 0.2776, 0.2677, 0.9127], ["O", 0.3912, 0.3758, 0.9908], ["O", 0.5267, 0.7133, 0.8586], ["O", 0.605, 0.1663, 0.7221], ["O", 0.9392, 0.6625, 0.5944], ["O", 0.5427, 0.4378, 0.683], ["O", 0.0589, 0.2492, 0.9496], ["O", 0.9897, 0.532, 0.6822], ["Hf", 0.5229, 0.2501, 0.6677], ["Hf", 0.3438, 0.6296, 0.8452], ["Hf", 0.7683, 0.9917, 0.7855], ["Hf", 0.3925, 0.0009, 0.8291], ["O", 0.9063, 0.3725, 0.7514], ["Hf", 0.8408, 0.5477, 0.7304], ["O", 0.695, 0.9154, 0.7315], ["O", 0.9854, 0.5109, 0.9052], ["Hf", 0.5117, 0.988, 0.7216], ["O", 0.0225, 0.3142, 0.5765], ["O", 0.1629, 0.69, 0.6612], ["Hf", 0.5087, 0.9643, 0.5998], ["O", 0.9443, 0.7203, 0.7292], ["Hf", 0.8326, 0.8753, 0.884], ["O", 0.8851, 0.1074, 0.5873], ["O", 0.3836, 0.0712, 0.7634], ["Hf", 0.9752, 0.3721, 0.6356], ["O", 0.786, 0.1855, 0.7978], ["Hf", 0.1717, 0.1235, 0.8936], ["O", 0.5497, 0.8369, 0.5578], ["O", 0.7716, 0.7072, 0.9015], ["Hf", 0.6739, 0.7721, 0.6874], ["Hf", 0.1743, 0.51, 0.6939], ["O", 0.0832, 0.1913, 0.7782], ["Hf", 0.0377, 0.3675, 0.7978], ["O", 0.7703, 0.2381, 0.8983], ["Hf", 0.8924, 0.1703, 0.8605], ["O", 0.527, 0.7046, 0.9567], ["O", 0.5282, 0.5467, 0.4959], ["Hf", 0.2777, 0.2268, 0.7595], ["O", 0.8763, 0.8646, 0.9843], ["O", 0.3758, 0.3691, 0.4717], ["O", 0.0201, 0.0404, 0.5049], ["O", 0.9372, 0.5016, 0.5044], ["Hf", 0.1295, 0.4065, 0.9126], ["O", 0.5794, 0.9196, 0.6584], ["O", 0.7612, 0.8164, 0.8214], ["Hf", 0.7281, 0.2237, 0.5797], ["Hf", 0.6594, 0.5023, 0.6352], ["O", 0.7275, 0.1666, 0.6526], ["Hf", 0.7896, 0.2456, 0.7182], ["O", 0.0605, 0.752, 0.9552], ["O", 0.3443, 0.7378, 0.5016], ["O", 0.2009, 0.1184, 0.7091], ["O", 0.369, 0.87, 0.9864], ["O", 0.814, 0.4244, 0.5969], ["Hf", 0.599, 0.6052, 0.9084], ["O", 0.4479, 0.6108, 0.7852], ["O", 0.7559, 0.6951, 0.5057], ["Hf", 0.6216, 0.122, 0.9079], ["O", 0.556, 0.2616, 0.8605], ["Hf", 0.8736, 0.5788, 0.8629], ["O", 0.5444, 0.6714, 0.655], ["O", 0.8328, 0.8618, 0.6535], ["O", 0.2212, 0.9652, 0.8619], ["O", 0.1944, 0.9968, 0.9485], ["O", 0.5016, 0.7988, 0.7351], ["Hf", 0.9689, 0.7228, 0.656], ["Hf", 0.8298, 0.5782, 0.5514], ["O", 0.2063, 0.2212, 0.5076], ["O", 0.6963, 0.5028, 0.9527], ["O", 0.3735, 0.625, 0.5907], ["O", 0.7871, 0.6322, 0.6673], ["O", 0.6466, 0.4027, 0.7668], ["Hf", 0.4865, 0.6724, 0.5422], ["O", 0.3794, 0.3103, 0.7109], ["Hf", 0.1346, 0.8377, 0.9035], ["O", 0.4824, 0.0269, 0.8847], ["O", 0.8693, 0.0706, 0.726], ["O", 0.1727, 0.0861, 0.5992], ["O", 0.2593, 0.7202, 0.8921], ["O", 0.1919, 0.6678, 0.794], ["Hf", 0.239, 0.0122, 0.6537], ["O", 0.7561, 0.0274, 0.8574], ["O", 0.8751, 0.8761, 0.4691], ["O", 0.7268, 0.9856, 0.9412], ["Hf", 0.0535, 0.0316, 0.7393], ["O", 0.4478, 0.5012, 0.8829], ["O", 0.1695, 0.4101, 0.7525], ["Hf", 0.0782, 0.1597, 0.5511], ["O", 0.9893, 0.7693, 0.8615], ["O", 0.5501, 0.2006, 0.9608], ["Hf", 0.4738, 0.4617, 0.7445], ["O", 0.878, 0.3705, 0.9878], ["O", 0.9852, 0.0192, 0.8909], ["Hf", 0.3591, 0.7179, 0.6455], ["O", 0.5925, 0.3323, 0.611], ["O", 0.1502, 0.8749, 0.7563], ["O", 0.8803, 0.3725, 0.839], ["O", 0.6495, 0.5899, 0.5756], ["O", 0.2933, 0.1722, 0.8343], ["O", 0.3286, 0.8799, 0.6961], ["O", 0.3388, 0.8857, 0.6124], ["Hf", 0.3112, 0.762, 0.75], ["O", 0.7784, 0.4076, 0.684], ["O", 0.3952, 0.3573, 0.7936], ["O", 0.9514, 0.945, 0.7926]]}, "structure_after_r2scan_melt": {"lattice_angstrom": [[10.88, 0.0, 0.0], [0.0, 10.88, 0.0], [0.0, 0.0, 29.812]], "sites_fractional": [["Si", 0.0078, 0.987, 0.4697], ["Si", 0.2749, 0.2861, 0.464], ["Si", 0.0224, 0.5241, 0.4616], ["Si", 0.233, 0.7369, 0.4632], ["Si", 0.5079, 0.0249, 0.4556], ["Si", 0.7217, 0.2214, 0.4654], ["Si", 0.481, 0.4887, 0.458], ["Si", 0.8146, 0.7622, 0.4672], ["Si", 0.1261, 0.3744, 0.4164], ["Si", 0.3706, 0.1442, 0.4137], ["Si", 0.128, 0.8777, 0.4157], ["Si", 0.3723, 0.6273, 0.4136], ["Si", 0.6219, 0.3691, 0.4156], ["Si", 0.8805, 0.1193, 0.4211], ["Si", 0.6146, 0.8941, 0.4077], ["Si", 0.8865, 0.6264, 0.4128], ["Si", 0.9968, 0.2484, 0.3699], ["Si", 0.251, 0.0042, 0.368], ["Si", 0.0082, 0.7524, 0.3657], ["Si", 0.2466, 0.501, 0.3673], ["Si", 0.5009, 0.2527, 0.3657], ["Si", 0.7566, 0.0079, 0.3664], ["Si", 0.498, 0.7498, 0.3658], ["Si", 0.7514, 0.4992, 0.3692], ["Si", 0.125, 0.125, 0.3193], ["Si", 0.375, 0.375, 0.3193], ["Si", 0.125, 0.625, 0.3193], ["Si", 0.375, 0.875, 0.3193], ["Si", 0.625, 0.125, 0.3193], ["Si", 0.875, 0.375, 0.3193], ["Si", 0.625, 0.625, 0.3193], ["Si", 0.875, 0.875, 0.3193], ["Si", 0.0, 0.0, 0.2737], ["Si", 0.25, 0.25, 0.2737], ["Si", 0.0, 0.5, 0.2737], ["Si", 0.25, 0.75, 0.2737], ["Si", 0.5, 0.0, 0.2737], ["Si", 0.75, 0.25, 0.2737], ["Si", 0.5, 0.5, 0.2737], ["Si", 0.75, 0.75, 0.2737], ["Si", 0.125, 0.375, 0.2281], ["Si", 0.375, 0.125, 0.2281], ["Si", 0.125, 0.875, 0.2281], ["Si", 0.375, 0.625, 0.2281], ["Si", 0.625, 0.375, 0.2281], ["Si", 0.875, 0.125, 0.2281], ["Si", 0.625, 0.875, 0.2281], ["Si", 0.875, 0.625, 0.2281], ["Si", 0.0, 0.25, 0.1825], ["Si", 0.25, 0.0, 0.1825], ["Si", 0.0, 0.75, 0.1825], ["Si", 0.25, 0.5, 0.1825], ["Si", 0.5, 0.25, 0.1825], ["Si", 0.75, 0.0, 0.1825], ["Si", 0.5, 0.75, 0.1825], ["Si", 0.75, 0.5, 0.1825], ["Si", 0.125, 0.125, 0.1368], ["Si", 0.375, 0.375, 0.1368], ["Si", 0.125, 0.625, 0.1368], ["Si", 0.375, 0.875, 0.1368], ["Si", 0.625, 0.125, 0.1368], ["Si", 0.875, 0.375, 0.1368], ["Si", 0.625, 0.625, 0.1368], ["Si", 0.875, 0.875, 0.1368], ["Si", 0.9982, 0.9991, 0.0894], ["Si", 0.2456, 0.2473, 0.09], ["Si", 0.9979, 0.5026, 0.0887], ["Si", 0.2443, 0.749, 0.0891], ["Si", 0.4993, 0.0008, 0.0883], ["Si", 0.7492, 0.2465, 0.0899], ["Si", 0.4997, 0.5002, 0.09], ["Si", 0.7478, 0.7471, 0.0882], ["Si", 0.1191, 0.3703, 0.0405], ["Si", 0.3642, 0.1172, 0.0433], ["Si", 0.1176, 0.8689, 0.0415], ["Si", 0.3665, 0.6182, 0.043], ["Si", 0.6186, 0.3649, 0.0426], ["Si", 0.8646, 0.1147, 0.0417], ["Si", 0.6153, 0.861, 0.0397], ["Si", 0.8665, 0.6217, 0.0391], ["Si", 0.9694, 0.2594, 0.9977], ["Si", 0.261, 0.975, 0.9954], ["Si", 0.9772, 0.7615, 0.9938], ["Si", 0.2695, 0.4731, 0.9949], ["Si", 0.4698, 0.2576, 0.9985], ["Si", 0.7661, 0.9634, 0.9956], ["Si", 0.4628, 0.758, 0.9926], ["Si", 0.7524, 0.4715, 0.9941], ["O", 0.9756, 0.5022, 0.5158], ["O", 0.2667, 0.7769, 0.5148], ["O", 0.0199, 0.4475, 0.8904], ["O", 0.0391, 0.4869, 0.6984], ["O", 0.2557, 0.534, 0.5821], ["O", 0.0008, 0.4758, 0.7915], ["Hf", 0.9029, 0.8664, 0.7315], ["Hf", 0.8731, 0.3333, 0.904], ["O", 0.7615, 0.2821, 0.6086], ["O", 0.6278, 0.1027, 0.479], ["O", 0.2308, 0.5359, 0.9478], ["O", 0.5244, 0.4663, 0.8595], ["Hf", 0.1346, 0.9068, 0.6245], ["Hf", 0.6382, 0.3239, 0.8427], ["O", 0.5908, 0.4067, 0.6942], ["O", 0.7452, 0.2685, 0.5184], ["O", 0.0203, 0.4841, 0.5999], ["Hf", 0.0869, 0.1071, 0.7323], ["O", 0.0274, 0.9656, 0.7721], ["O", 0.0161, 0.7317, 0.772], ["O", 0.2302, 0.0019, 0.5746], ["O", 0.7881, 0.7206, 0.7559], ["O", 0.5008, 0.1891, 0.8547], ["O", 0.3738, 0.3681, 0.9819], ["O", 0.9758, 0.2245, 0.8648], ["O", 0.9504, 0.0227, 0.693], ["O", 0.7708, 0.6934, 0.5122], ["O", 0.4344, 0.9652, 0.9002], ["O", 0.9924, 0.9561, 0.8854], ["O", 0.7448, 0.5033, 0.5767], ["Hf", 0.6405, 0.4192, 0.6285], ["Hf", 0.3677, 0.996, 0.7139], ["Hf", 0.6395, 0.9265, 0.6315], ["Hf", 0.122, 0.6066, 0.8993], ["O", 0.7505, 0.7295, 0.9131], ["Hf", 0.6141, 0.6168, 0.898], ["O", 0.2085, 0.9971, 0.8433], ["O", 0.2226, 0.4873, 0.8495], ["Hf", 0.1169, 0.6369, 0.7252], ["O", 0.4777, 0.2247, 0.5298], ["O", 0.0189, 0.7443, 0.5941], ["Hf", 0.3979, 0.6885, 0.727], ["O", 0.4915, 0.1593, 0.723], ["Hf", 0.657, 0.5867, 0.7254], ["O", 0.5276, 0.0018, 0.5821], ["O", 0.2977, 0.374, 0.6836], ["Hf", 0.8952, 0.3646, 0.5613], ["O", 0.7404, 0.9746, 0.7583], ["Hf", 0.1062, 0.1017, 0.8976], ["O", 0.2324, 0.2781, 0.5966], ["O", 0.2149, 0.2223, 0.8601], ["Hf", 0.8695, 0.1265, 0.6401], ["Hf", 0.3778, 0.6439, 0.6201], ["O", 0.8507, 0.8408, 0.8267], ["Hf", 0.0916, 0.3552, 0.8341], ["O", 0.8635, 0.3648, 0.9769], ["Hf", 0.0504, 0.8486, 0.8311], ["O", 0.1943, 0.7629, 0.8636], ["O", 0.5456, 0.554, 0.5012], ["Hf", 0.3838, 0.527, 0.8192], ["O", 0.8811, 0.8742, 0.9761], ["O", 0.3723, 0.3996, 0.4829], ["O", 0.012, 0.0303, 0.6041], ["O", 0.9894, 0.2513, 0.524], ["Hf", 0.8131, 0.8852, 0.8955], ["O", 0.5023, 0.638, 0.6725], ["O", 0.7213, 0.0032, 0.9438], ["Hf", 0.6253, 0.166, 0.5656], ["Hf", 0.6693, 0.8348, 0.8003], ["O", 0.7881, 0.4867, 0.7562], ["Hf", 0.1327, 0.3704, 0.6456], ["O", 0.037, 0.7059, 0.9488], ["O", 0.1302, 0.6254, 0.4826], ["O", 0.3126, 0.8425, 0.7412], ["O", 0.362, 0.8673, 0.9839], ["O", 0.7164, 0.7659, 0.598], ["Hf", 0.6835, 0.1379, 0.7315], ["O", 0.6646, 0.9459, 0.8601], ["O", 0.6866, 0.8183, 0.4478], ["Hf", 0.3574, 0.8679, 0.8536], ["O", 0.2628, 0.119, 0.7564], ["Hf", 0.8626, 0.6099, 0.8097], ["O", 0.7606, 0.0418, 0.592], ["O", 0.2053, 0.0048, 0.6791], ["O", 0.9805, 0.6721, 0.8569], ["O", 0.2, 0.0369, 0.9505], ["O", 0.2559, 0.6499, 0.6789], ["Hf", 0.8551, 0.7068, 0.6363], ["Hf", 0.6369, 0.6375, 0.5503], ["O", 0.5239, 0.2794, 0.6083], ["O", 0.6958, 0.4977, 0.9431], ["O", 0.4862, 0.5225, 0.7573], ["O", 0.4387, 0.9492, 0.4945], ["O", 0.4317, 0.9771, 0.8051], ["Hf", 0.3779, 0.8948, 0.5533], ["O", 0.7844, 0.8424, 0.6729], ["Hf", 0.5768, 0.0812, 0.9038], ["O", 0.0064, 0.7599, 0.686], ["O", 0.4979, 0.5012, 0.5925], ["O", 0.9954, 0.2583, 0.6094], ["O", 0.6867, 0.6626, 0.8324], ["O", 0.3676, 0.329, 0.7899], ["Hf", 0.3872, 0.3444, 0.5633], ["O", 0.2655, 0.6067, 0.7663], ["O", 0.9171, 0.863, 0.4823], ["O", 0.5075, 0.6976, 0.9449], ["Hf", 0.3431, 0.1462, 0.8176], ["O", 0.0331, 0.2469, 0.7757], ["O", 0.7544, 0.5701, 0.6647], ["Hf", 0.099, 0.6071, 0.5578], ["O", 0.8218, 0.2428, 0.706], ["O", 0.5249, 0.1825, 0.9563], ["Hf", 0.9356, 0.3688, 0.7364], ["O", 0.0014, 0.2075, 0.9468], ["O", 0.063, 0.2569, 0.6908], ["Hf", 0.109, 0.1564, 0.5579], ["O", 0.2348, 0.2369, 0.513], ["O", 0.4402, 0.6971, 0.8448], ["O", 0.7204, 0.2252, 0.8912], ["O", 0.4832, 0.742, 0.5736], ["O", 0.4893, 0.9195, 0.6716], ["O", 0.6962, 0.074, 0.6689], ["O", 0.2767, 0.7954, 0.6064], ["Hf", 0.4349, 0.342, 0.7248], ["O", 0.5621, 0.7498, 0.7527], ["O", 0.6678, 0.2598, 0.7828], ["O", 0.7892, 0.4401, 0.8541]]}, "structure_after_r2scan": {"lattice_angstrom": [[10.88, 0.0, 0.0], [0.0, 10.88, 0.0], [0.0, 0.0, 29.812]], "sites_fractional": [["Si", 0.003, 0.9928, 0.4698], ["Si", 0.2763, 0.2886, 0.4646], ["Si", 0.0221, 0.5294, 0.4613], ["Si", 0.2303, 0.7425, 0.4626], ["Si", 0.5126, 0.0302, 0.4561], ["Si", 0.7262, 0.2242, 0.4654], ["Si", 0.4808, 0.4921, 0.4567], ["Si", 0.8078, 0.7674, 0.4686], ["Si", 0.1253, 0.3791, 0.4175], ["Si", 0.374, 0.1453, 0.4147], ["Si", 0.1246, 0.8845, 0.4154], ["Si", 0.3706, 0.6333, 0.4136], ["Si", 0.6237, 0.3708, 0.416], ["Si", 0.8809, 0.1228, 0.4198], ["Si", 0.6126, 0.8928, 0.4083], ["Si", 0.8837, 0.6323, 0.4137], ["Si", 0.9988, 0.25, 0.3696], ["Si", 0.2535, 0.0049, 0.3683], ["Si", 0.0075, 0.7555, 0.3661], ["Si", 0.2487, 0.502, 0.3672], ["Si", 0.5027, 0.2542, 0.3654], ["Si", 0.756, 0.0073, 0.3666], ["Si", 0.4981, 0.7519, 0.3653], ["Si", 0.7515, 0.5008, 0.3691], ["Si", 0.125, 0.125, 0.3193], ["Si", 0.375, 0.375, 0.3193], ["Si", 0.125, 0.625, 0.3193], ["Si", 0.375, 0.875, 0.3193], ["Si", 0.625, 0.125, 0.3193], ["Si", 0.875, 0.375, 0.3193], ["Si", 0.625, 0.625, 0.3193], ["Si", 0.875, 0.875, 0.3193], ["Si", 0.0, 0.0, 0.2737], ["Si", 0.25, 0.25, 0.2737], ["Si", 0.0, 0.5, 0.2737], ["Si", 0.25, 0.75, 0.2737], ["Si", 0.5, 0.0, 0.2737], ["Si", 0.75, 0.25, 0.2737], ["Si", 0.5, 0.5, 0.2737], ["Si", 0.75, 0.75, 0.2737], ["Si", 0.125, 0.375, 0.2281], ["Si", 0.375, 0.125, 0.2281], ["Si", 0.125, 0.875, 0.2281], ["Si", 0.375, 0.625, 0.2281], ["Si", 0.625, 0.375, 0.2281], ["Si", 0.875, 0.125, 0.2281], ["Si", 0.625, 0.875, 0.2281], ["Si", 0.875, 0.625, 0.2281], ["Si", 0.0, 0.25, 0.1825], ["Si", 0.25, 0.0, 0.1825], ["Si", 0.0, 0.75, 0.1825], ["Si", 0.25, 0.5, 0.1825], ["Si", 0.5, 0.25, 0.1825], ["Si", 0.75, 0.0, 0.1825], ["Si", 0.5, 0.75, 0.1825], ["Si", 0.75, 0.5, 0.1825], ["Si", 0.125, 0.125, 0.1368], ["Si", 0.375, 0.375, 0.1368], ["Si", 0.125, 0.625, 0.1368], ["Si", 0.375, 0.875, 0.1368], ["Si", 0.625, 0.125, 0.1368], ["Si", 0.875, 0.375, 0.1368], ["Si", 0.625, 0.625, 0.1368], ["Si", 0.875, 0.875, 0.1368], ["Si", 0.0038, 0.9969, 0.0894], ["Si", 0.2485, 0.2461, 0.0895], ["Si", 0.0018, 0.4994, 0.0882], ["Si", 0.2517, 0.7457, 0.0887], ["Si", 0.5034, 0.9964, 0.0883], ["Si", 0.7498, 0.2461, 0.09], ["Si", 0.5032, 0.4993, 0.0893], ["Si", 0.7485, 0.7463, 0.088], ["Si", 0.1288, 0.3732, 0.0409], ["Si", 0.369, 0.1152, 0.0431], ["Si", 0.1266, 0.8704, 0.0415], ["Si", 0.378, 0.6198, 0.0411], ["Si", 0.6215, 0.3652, 0.0428], ["Si", 0.8723, 0.1174, 0.0431], ["Si", 0.6221, 0.8653, 0.0382], ["Si", 0.8735, 0.6213, 0.0399], ["Si", 0.9833, 0.2575, 0.9993], ["Si", 0.2698, 0.9715, 0.993], ["Si", 0.9848, 0.7651, 0.9948], ["Si", 0.2784, 0.4745, 0.9941], ["Si", 0.4738, 0.2561, 0.9983], ["Si", 0.7736, 0.9698, 0.9953], ["Si", 0.4767, 0.7567, 0.9893], ["Si", 0.7656, 0.4678, 0.9971], ["O", 0.9782, 0.5031, 0.5148], ["O", 0.265, 0.7867, 0.5135], ["O", 0.0215, 0.4554, 0.8931], ["O", 0.0495, 0.5035, 0.698], ["O", 0.2606, 0.5394, 0.5822], ["O", 0.0042, 0.4817, 0.7947], ["Hf", 0.9149, 0.8738, 0.7271], ["Hf", 0.874, 0.3413, 0.9065], ["O", 0.7654, 0.2915, 0.6073], ["O", 0.6332, 0.1057, 0.4793], ["O", 0.2321, 0.5383, 0.9483], ["O", 0.5297, 0.4808, 0.8592], ["Hf", 0.1399, 0.9148, 0.6329], ["Hf", 0.6379, 0.3319, 0.8432], ["O", 0.5999, 0.4063, 0.6933], ["O", 0.7474, 0.2756, 0.5182], ["O", 0.0261, 0.4857, 0.599], ["Hf", 0.097, 0.1163, 0.7329], ["O", 0.0357, 0.9711, 0.7712], ["O", 0.0235, 0.7358, 0.7703], ["O", 0.2367, 0.0133, 0.5771], ["O", 0.7977, 0.7304, 0.7525], ["O", 0.5047, 0.1953, 0.8544], ["O", 0.3786, 0.365, 0.9814], ["O", 0.9798, 0.2353, 0.8662], ["O", 0.9565, 0.0365, 0.693], ["O", 0.771, 0.6961, 0.5139], ["O", 0.4414, 0.9666, 0.8929], ["O", 0.9964, 0.9624, 0.884], ["O", 0.7537, 0.5289, 0.5814], ["Hf", 0.6455, 0.4267, 0.6284], ["Hf", 0.38, 0.9983, 0.7221], ["Hf", 0.6418, 0.9359, 0.6332], ["Hf", 0.1277, 0.6173, 0.8995], ["O", 0.7714, 0.7315, 0.9129], ["Hf", 0.6465, 0.6087, 0.8979], ["O", 0.2114, 0.0029, 0.8419], ["O", 0.2278, 0.501, 0.8507], ["Hf", 0.1328, 0.654, 0.722], ["O", 0.4819, 0.2308, 0.5294], ["O", 0.0083, 0.7355, 0.592], ["Hf", 0.4094, 0.6901, 0.7271], ["O", 0.5034, 0.1689, 0.7249], ["Hf", 0.6688, 0.5905, 0.7238], ["O", 0.5288, 0.0072, 0.584], ["O", 0.3075, 0.3825, 0.6825], ["Hf", 0.9002, 0.367, 0.5612], ["O", 0.7486, 0.9804, 0.7565], ["Hf", 0.1117, 0.106, 0.8974], ["O", 0.2397, 0.2806, 0.5991], ["O", 0.2202, 0.2315, 0.8608], ["Hf", 0.8746, 0.1329, 0.6397], ["Hf", 0.3817, 0.648, 0.6193], ["O", 0.8618, 0.8452, 0.8253], ["Hf", 0.0943, 0.365, 0.8374], ["O", 0.8748, 0.3618, 0.9803], ["Hf", 0.058, 0.8568, 0.8289], ["O", 0.2043, 0.7715, 0.8639], ["O", 0.5487, 0.556, 0.4989], ["Hf", 0.3847, 0.5341, 0.8178], ["O", 0.8871, 0.8768, 0.9773], ["O", 0.3698, 0.4062, 0.4819], ["O", 0.0173, 0.0331, 0.6063], ["O", 0.9934, 0.2524, 0.5264], ["Hf", 0.8204, 0.891, 0.8944], ["O", 0.5116, 0.6419, 0.671], ["O", 0.727, 0.0049, 0.943], ["Hf", 0.6256, 0.1694, 0.5647], ["Hf", 0.681, 0.8404, 0.7978], ["O", 0.8002, 0.4955, 0.7563], ["Hf", 0.1409, 0.3776, 0.6464], ["O", 0.0432, 0.7107, 0.9493], ["O", 0.1286, 0.6315, 0.4812], ["O", 0.3093, 0.8381, 0.7416], ["O", 0.3708, 0.8634, 0.9787], ["O", 0.6985, 0.7745, 0.5973], ["Hf", 0.6938, 0.1486, 0.7334], ["O", 0.6719, 0.9484, 0.8584], ["O", 0.6775, 0.8181, 0.45], ["Hf", 0.3592, 0.8745, 0.8462], ["O", 0.2711, 0.1356, 0.7555], ["Hf", 0.8758, 0.6249, 0.8071], ["O", 0.7628, 0.0509, 0.5928], ["O", 0.2175, 0.0153, 0.6829], ["O", 0.9937, 0.6824, 0.8558], ["O", 0.2094, 0.0342, 0.9479], ["O", 0.2729, 0.6531, 0.6773], ["Hf", 0.8424, 0.7012, 0.6254], ["Hf", 0.6285, 0.6425, 0.5493], ["O", 0.5283, 0.2838, 0.6077], ["O", 0.7192, 0.4924, 0.9452], ["O", 0.496, 0.5263, 0.7554], ["O", 0.4436, 0.9595, 0.4965], ["O", 0.432, 0.9907, 0.796], ["Hf", 0.3731, 0.9021, 0.5539], ["O", 0.808, 0.8393, 0.6676], ["Hf", 0.5801, 0.0832, 0.9026], ["O", 0.0531, 0.7977, 0.6843], ["O", 0.5041, 0.5076, 0.5906], ["O", 0.0001, 0.2632, 0.6108], ["O", 0.6993, 0.6697, 0.8311], ["O", 0.3799, 0.3389, 0.7916], ["Hf", 0.3883, 0.3463, 0.5633], ["O", 0.2712, 0.5997, 0.7639], ["O", 0.9047, 0.8749, 0.4811], ["O", 0.5285, 0.6919, 0.9429], ["Hf", 0.3477, 0.1601, 0.8178], ["O", 0.0462, 0.257, 0.7772], ["O", 0.7638, 0.5716, 0.6657], ["Hf", 0.1009, 0.6108, 0.5577], ["O", 0.8338, 0.254, 0.7084], ["O", 0.5254, 0.179, 0.9555], ["Hf", 0.9496, 0.3793, 0.7376], ["O", 0.0153, 0.2076, 0.9484], ["O", 0.0727, 0.2678, 0.6924], ["Hf", 0.1167, 0.1598, 0.5622], ["O", 0.2412, 0.2441, 0.5155], ["O", 0.4346, 0.7108, 0.8303], ["O", 0.723, 0.2304, 0.8912], ["O", 0.4761, 0.7461, 0.5709], ["O", 0.4971, 0.9284, 0.6771], ["O", 0.7047, 0.0809, 0.6704], ["O", 0.2718, 0.8006, 0.608], ["Hf", 0.4411, 0.349, 0.7247], ["O", 0.5745, 0.7542, 0.7497], ["O", 0.6769, 0.2693, 0.7846], ["O", 0.7828, 0.4511, 0.8605]]}, "definitions": "The barrier for holes is the channel's valence edge less the insulator's, and that for electrons is the insulator's conduction edge less the channel's. By our own rule, the glass's valence edge passes over one filled level for every 20 anions, which in oxides usually puts it 0.2 to 0.7 eV under the highest, and with nitrogen can put it further. Its conduction edge passes over up to as many empty levels that are spread over fewer than ten atoms.", "run_times": ["r²SCAN and HSE06 on the channel's crystal in our DFT code (8 atoms): 26 s on 16 vCPUs (Intel Xeon).", "melt, quench and vibrations of the glass with PET-MAD, 6 runs (99 atoms): 858 to 1,550 s each on 4 vCPUs (AMD EPYC, Intel Xeon).", "r²SCAN relaxation of the glass in our DFT code, 6 runs (99 atoms): 121 to 575 s each on 16 vCPUs (AMD EPYC, Intel Xeon).", "levels of the glass in our DFT code, once with HSE06 and twice with dielectric-dependent PBE0, 6 runs (99 atoms): 457 to 883 s each on 16 vCPUs (AMD EPYC, Intel Xeon).", "melt and quench of the insulator on the channel with PET-MAD, 10 runs (215 atoms): 598 to 1,640 s each on 16 vCPUs (AMD EPYC, Intel Xeon).", "r²SCAN dynamics of the stack in our DFT code, 390 runs (215 atoms): 510 to 4,193 s each on 16 vCPUs (AMD EPYC, Intel Xeon).", "r²SCAN relaxation of the stack in our DFT code, 20 runs (215 atoms): 111 to 250 s each on 16 vCPUs (AMD EPYC, Intel Xeon)."]}